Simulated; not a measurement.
{"film": "hydrogenated amorphous silicon carbonitride (SiCN:H) with 21% H", "guest": "Li", "charge": "0", "method": "Plane-wave PAW DFT in our DFT code, at Γ, in fixed periodic cells with one added atom of the guest. Many starts were proposed by a learned potential, and r²SCAN found every structure here, with a cutoff of 330 eV, coarse grids and a held total spin. Energies are single points at those structures, with a free spin and the program's search for lower electronic states, in r²SCAN, r²SCAN+rVV10 and PBEsol at 570 eV, and in HSE06 and DD-PBE0 at 510 eV. (The cutoffs are smooth, and the program's warnings quote their upper ends, 10% higher.) Another method may prefer another site, spin or path than r²SCAN's. DD-PBE0 is PBE0 with 1/ε∞ of exact exchange, here 0.23. A full shell with a wide gap was tested for a magnetic state only in r²SCAN. There is no spin–orbit coupling, and no thermal or zero-point term. A cell's highest filled and lowest empty Kohn–Sham levels are given where they lie at the guest, shifted for its images, which can put them outside the gap.", "cells": "The film is modelled by 5 periodic cells, with no surface, which were chosen from 12 for a low energy and a wide gap. Each was built from chosen groups, with no dangling bond, by Wooten, Winer and Weaire's bond switching on our own rough springs, at a chosen 2.35 g/cm³, so its chemistry is assumed, and a deposited film has more defects. The learned potential PET-MAD-S 1.6 then relaxed each, with or without a brief anneal, and kept whichever of 60 or more local disturbances lowered it, and r²SCAN+rVV10 relaxed it to zero stress. This record uses 2 of them. Once relaxed, the first has one twofold N.", "check_against_measurements": "This film and charge haven't been checked. In the method's main check, which it missed, singly charged ions' barriers in SiO₂ and As₂Se₃ were about a quarter too low. Six looser comparisons were from 56% too low to 31% too high, and four disputed or doubtful measurements were missed by factors of 2 to 9.", "known_errors": "Cells' barriers scatter by a median 21% of their mean. A missed chain leaves a barrier too high, and a missed site too low. Searched twice as hard from another seed, 11 barriers under 2.8 eV moved by a mean of 7% (37% at worst). Higher ones are usually too high: 11 moved by a mean of 12% (39% at worst), mostly downwards. The RPA, at r²SCAN's structures, differed from 113 full shells' barriers by a mean of 4%, and VASP's r²SCAN from 14 barriers by 1%. In cells four times as large, 9 barriers at charge +1 moved by a mean of 1.4%, and 3 other saddles weren't found again. Real films have rarer and deeper traps, and other defects, than a few small cells do.", "film_alone": {"atoms_in_a_cell": {"Si": 46, "N": 32, "C": 26, "H": 28}, "density_g_per_cm3": 2.51, "r²SCAN_permittivity_at_Γ_as_a_median_of_three_cells": {"static": 7.48, "optical": 4.29}, "gap_at_Γ_eV": {"r²SCAN": 3.16, "r²SCAN+rVV10": 3.14, "PBEsol": 2.68, "HSE06": 3.91, "DD-PBE0": 4.5}, "flaws_summed_over_these_cells": {"N with 2 bonds": 1, "C with 5 bonds": 1, "Si with 5 bonds": 1, "N with 4 bonds": 1}}, "definitions": "A cell's barrier is the highest top on the lowest chain of hops found that takes the guest from its lowest site to a site at least 10 Å away, and counts from the lowest site. The search, in r²SCAN, pulled the guest from the low sites in many directions, ran elastic bands between some of them, converged the saddles that mattered, and relaxed to both sides of each. The other methods were run only at the first site and r²SCAN's one or two highest tops, so they can miss their own highest. It's that atom's own barrier, with no field and no other defect. The charge is the whole cell's, and the barrier has no correction for its images. The film's strain energy is that of its atoms as they stand, with the guest taken away, over the untouched film. Its lasting change compares the last site with the first, each emptied and relaxed. Two of the film's atoms count as bonded up to 0.33 Å over their covalent radii's sum, unless both are Si, Ge, B or P and they share two or more N, O or C neighbours. A bond is listed as broken or made only if their distance also changes by over 0.5 Å, and a metal's contacts with metals, Si or Ge aren't listed.", "this_charge's_mean_energy_over_the_stablest_at_mid-gap_eV": {"r²SCAN": 0.06, "HSE06": 0.29}, "methods_spread_percent_of_r²SCAN's": 5, "methods_agree_on_the_cells'_order": true, "rates": {"about": "log₁₀ of the rate a second of such a move, from each method's mean barrier, with an assumed prefactor of 10¹³ a second, no field, and the film and the charge unchanged. An error of 0.2 eV is 1.5 powers of ten at 400 °C.", "100 °C": {"r²SCAN": -3.9, "r²SCAN+rVV10": -3.7, "PBEsol": -3.6, "HSE06": -4.4, "DD-PBE0": -4.4, "r²SCAN's_slowest_and_fastest_cells": [-4.3, -3.4]}, "400 °C": {"r²SCAN": 3.6, "r²SCAN+rVV10": 3.7, "PBEsol": 3.8, "HSE06": 3.3, "DD-PBE0": 3.3, "r²SCAN's_slowest_and_fastest_cells": [3.4, 3.9]}}, "by_cell": {"cell 1": {"search": "316 pulls and 16 bands met 66 sites and 23 converged saddles, in 10,731 force calls, of which the last 3,765 gained little or nothing.", "r²SCAN": {"first_site": {"film's_bonds_changed": {"broken": {"Si–C": 2, "Si–N": 2}, "made": {"Si–C": 1, "Si–N": 1, "C–H": 1}}, "neighbours_Å": "H 1.91, N 1.94, H 2.13, N 2.14, N 2.52", "guest's_Bader_charge_e": 0.89, "cell's_moment_μB": 1.0, "film's_strain_energy_eV": -0.32, "atoms_within_3.6_Å_of_the_guest_xyz": "H 1.89 -0.16 0.22; N -0.56 -0.31 1.83; H -1.68 1.29 -0.22; N 0.14 -0.76 -1.99; C -1.42 1.65 -1.22; N 0.98 1.84 1.42; Si 2.27 1.24 0.55; Si -1.31 0.16 -2.41; Si 0.31 0.81 2.72; H 2.54 -0.53 -1.22; Si -2.23 -0.57 1.75; Si -0.05 -2.55 -1.65; N -3.00 -0.66 0.15; H 1.39 2.63 -0.96; H 0.17 -2.35 2.16; C -1.51 -2.78 -0.65; H 2.57 -1.09 1.74; Si -0.32 3.09 -1.11; Si -2.72 -1.54 -1.43; Si 1.42 -0.40 -3.17; C 2.51 2.26 -0.99; N 1.39 -3.11 -0.88"}, "highest_top": {"distance_from_the_lowest_site_Å": 7.8, "film's_bonds_changed_since_then": "none", "neighbours_Å": "H 1.76, H 1.77, N 1.94, H 1.97, N 2.07", "guest's_Bader_charge_e": 0.89, "cell's_moment_μB": 1.0, "film's_strain_energy_eV": 0.31, "atoms_within_3.6_Å_of_the_guest_xyz": "H -0.12 -0.22 -1.75; H -1.38 -0.93 -0.60; N 0.40 0.30 1.88; H 0.20 1.24 1.51; N 1.99 -0.26 -0.53; C -0.97 -0.90 -1.62; Si 2.09 -0.03 1.26; Si 2.27 1.43 -1.29; N 1.48 2.77 -0.44; Si -0.19 -2.62 -1.86; H -0.38 -3.23 -0.51; N -0.55 2.81 -1.80; N 1.42 1.28 -2.84; Si -2.33 -0.05 -2.64; H -2.41 2.09 1.57; H -2.60 -0.90 2.30"}, "hops": [{"top_eV": 0.79, "neighbours_at_the_top_Å": "N 1.80, H 2.02, C 2.21, Si 2.37", "next_site_eV": 0.62, "neighbours_there_Å": "N 1.89, H 2.08", "guest_moves_Å": 3.2, "film's_largest_move_Å": 1.6, "lesser_sites_passed": 1}, {"top_eV": 1.1, "neighbours_at_the_top_Å": "N 1.96, N 2.52", "next_site_eV": 0.71, "neighbours_there_Å": "H 1.83, N 2.05, N 2.14", "guest_moves_Å": 0.7, "film's_largest_move_Å": 1.8, "lesser_sites_passed": 2}, {"top_eV": 1.11, "neighbours_at_the_top_Å": "H 1.97, N 1.98, H 2.04", "next_site_eV": 0.4, "neighbours_there_Å": "N 2.15, N 2.21, N 2.44", "guest_moves_Å": 5.8, "film's_largest_move_Å": 1.1, "lesser_sites_passed": 1}, {"top_eV": 1.28, "neighbours_at_the_top_Å": "H 1.76, H 1.77, N 1.94, H 1.97, N 2.07", "next_site_eV": 0.51, "neighbours_there_Å": "N 2.07, N 2.11, N 2.31", "guest_moves_Å": 4.1, "film's_largest_move_Å": 1.1, "lesser_sites_passed": 1}, {"top_eV": 1.15, "neighbours_at_the_top_Å": "H 1.93, N 2.00, N 2.08", "next_site_eV": 0.81, "neighbours_there_Å": "N 1.98, N 2.02, N 2.27", "guest_moves_Å": 0.5, "film's_largest_move_Å": 2.1}], "film's_bonds_changed_at_the_end": "none", "lasting_change_in_the_film_eV": 0.0}}, "cell 2": {"search": "179 pulls and 14 bands met 55 sites and 17 converged saddles, in 6,239 force calls, of which the last 3,795 gained little or nothing.", "r²SCAN": {"lowest_site": {"film's_bonds_changed": {"broken": {"Si–N": 1, "Si–C": 1}}, "neighbours_Å": "N 1.99, N 2.00, N 2.02", "guest's_Bader_charge_e": 0.89, "cell's_moment_μB": 1.0, "film's_strain_energy_eV": 1.57, "atoms_within_3.6_Å_of_the_guest_xyz": "N -1.59 0.77 0.93; N 1.78 0.86 -0.28; N -0.47 -0.60 -1.87; H -1.31 0.88 1.91; H 2.33 0.70 0.57; H 2.12 -1.32 0.62; Si -0.62 -2.35 -1.36; Si -1.62 2.37 0.15; N 2.38 -1.58 -0.31; Si 2.48 -0.30 -1.47; N 0.00 3.02 -0.21; Si -1.49 0.74 -2.54; Si 1.62 2.53 -0.63; N -0.83 -3.04 0.28; Si -3.15 -0.17 0.88; H 0.95 -1.52 2.83; C -2.32 2.07 -1.54; Si 0.33 -0.47 -3.53"}, "highest_top": {"distance_from_the_lowest_site_Å": 5.1, "film's_bonds_changed_since_then": "none", "neighbours_Å": "H 1.93, H 2.00", "guest's_Bader_charge_e": 0.92, "cell's_moment_μB": 1.0, "film's_strain_energy_eV": 1.06, "atoms_within_3.6_Å_of_the_guest_xyz": "H -0.26 1.70 -0.87; H -1.59 0.31 1.17; C -0.83 0.28 1.95; Si -0.32 -1.53 2.38; N -1.04 -2.57 1.12; Si -0.15 2.05 2.35; Si -0.11 3.20 -0.60; H 0.50 -2.56 -2.12; H 2.77 -0.69 -1.88; N 1.28 -1.87 2.77; H -1.65 -0.26 -3.17"}, "hops": [{"top_eV": 0.86, "neighbours_at_the_top_Å": "H 1.95, N 2.10", "next_site_eV": 0.66, "neighbours_there_Å": "H 1.98, N 2.05, N 2.14, N 2.35", "guest_moves_Å": 4.2, "film's_largest_move_Å": 1.5, "lesser_sites_passed": 1}, {"top_eV": 1.21, "neighbours_at_the_top_Å": "H 1.93, H 2.00", "next_site_eV": 0.7, "neighbours_there_Å": "H 1.90, N 2.04, C 2.30", "guest_moves_Å": 6.0, "film's_largest_move_Å": 0.3}, {"top_eV": 0.86, "neighbours_at_the_top_Å": "H 1.77, N 1.94, H 2.18", "next_site_eV": 0.42, "neighbours_there_Å": "H 2.00, N 2.00, N 2.11, N 2.53, Si 2.53, C 2.60, Si 2.61", "guest_moves_Å": 3.6, "film's_largest_move_Å": 0.3}, {"top_eV": 0.87, "top_is": "the highest point of a pull or a band, as no saddle converged", "neighbours_at_the_top_Å": "H 1.93, C 2.31, Si 2.59", "next_site_eV": 0.4, "neighbours_there_Å": "N 1.95, N 2.03, H 2.11, C 2.58, Si 2.85", "guest_moves_Å": 3.0, "film's_largest_move_Å": 0.6}], "film's_bonds_changed_at_the_end": "none", "lasting_change_in_the_film_eV": 0.0}}}, "doubts": ["Some of these results are doubtful; see the notes after them."], "notes_on_the_results": {"doubts": ["At the lowest site in cell 1, in PBEsol, an electron lies in the film, away from the guest.", "At the highest top in cell 1, in r²SCAN, r²SCAN+rVV10 and PBEsol, an electron lies in the film, away from the guest.", "At the highest top in cell 1, in HSE06 and DD-PBE0, much of the spin lies in the film, away from the guest.", "At the lowest site in cell 1, the guest binds to or undoes a flaw of the cell's own (N with 2 bonds), which may hold some of the charge, and may be rarer in a real film.", "At the lowest site in cell 2, in r²SCAN, r²SCAN+rVV10, PBEsol, HSE06 and DD-PBE0, much of the spin lies in the film, away from the guest.", "At the highest top in cell 2, in r²SCAN, r²SCAN+rVV10, PBEsol, HSE06 and DD-PBE0, much of the spin lies in the film, away from the guest.", "At the lowest site in cell 2, the guest binds to or undoes a flaw of the cell's own (N with 4 bonds), which may hold some of the charge, and may be rarer in a real film."]}, "run_times": ["further relaxations at one charge, in r²SCAN at the searches' cutoff, in our DFT code, 2 runs (133 atoms): 1,844 to 2,164 s each on 16 vCPUs (Intel Xeon).", "a stretch of the search for hops, in r²SCAN at the searches' cutoff, in our DFT code, 7 runs (133 atoms): 1,902 to 8,072 s each on 16 vCPUs (AMD EPYC, AMD EPYC 9755, Intel Xeon).", "bands that could complete a lower chain, in r²SCAN at the searches' cutoff, in our DFT code, 2 runs (133 atoms): 23 to 38 s each on one H100.", "relaxations of the film with the guest taken out, in r²SCAN at the searches' cutoff, in our DFT code, 3 runs (132 atoms): 219 to 256 s each on 4 vCPUs (AMD EPYC, Intel Xeon).", "single points in r²SCAN, with the search for lower states, in our DFT code, 8 runs (132 to 133 atoms): 70 to 872 s each on 8 vCPUs (AMD EPYC, Intel Xeon).", "a stretch of the search for hops, in r²SCAN at the searches' cutoff, in our DFT code, 2 runs (133 atoms): 1,094 to 1,332 s each on one H100.", "single points in r²SCAN, then r²SCAN+rVV10, then PBEsol, with the search for lower states, in our DFT code, 5 runs (133 atoms): 197 to 458 s each on 8 vCPUs (Intel Xeon).", "single points in HSE06, then DD-PBE0, with the search for lower states, in our DFT code, 3 runs (133 atoms): 25 to 27 s each on one H100.", "single points in HSE06, then DD-PBE0, with the search for lower states, in our DFT code, 2 runs (133 atoms): 246 to 339 s each on 16 vCPUs (AMD EPYC, Intel Xeon)."]}